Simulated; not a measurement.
{"formula": "CdZn3Se4", "space_group": "Amm2", "property": "lattice thermal conductivity", "of": {"temperature_K": 600}, "method": {"name": "the phonons' Boltzmann equation with three-phonon, four-phonon and isotope scattering, and wave-like tunnelling between branches, on forces from r²SCAN+rVV10", "program": "The DFT code, phono3py 4.13 and FourPhonon 1.3, with our own scripts for the force constants", "known_error": "In our tests near 300 K, some in PBEsol, crystals that were too anharmonic for this method or had imaginary modes came out at 0.3 to 4 times the measured value."}, "notes": ["Cd and Zn are ordered here on sites with like surroundings, over which a real sample may mix them at random. The conductivity is the ordered model's. Scattering by disorder is left out, so the disordered alloy's may be several times lower, above all where it mixes unlike masses.", "An element's sites are numbered in the order in which the structure lists them.", "Wavevectors q are in the reciprocal axes of the conventional cell.", "The remaining notes are on the crystal's structure and ground state.", "The gap in r²SCAN+rVV10 is typically 20 to 30% too narrow, by our tests."], "caution": "Some of these results are doubtful; see the notes after them.", "values": {"conductivity_W_per_m_K": null}, "structure": {"cell": {"a": 4.057, "b": 8.147, "c": 11.548}, "sites": [["Cd", "2a", 0, 0, 0], ["Zn", "2a", 0, 0, 0.4969], ["Zn", "4e", 0.5, 0.2486, 0.2477], ["Se", "2b", 0.5, 0, 0.3722], ["Se", "2b", 0.5, 0, 0.8606], ["Se", "4d", 0, 0.2381, 0.6284]], "relaxed_in": "r²SCAN+rVV10", "starting_structure": "a calculated one from the Materials Project"}, "ground_state": {"method": "r²SCAN+rVV10", "program": "dft", "energy_above_hull_meV_per_atom": 19, "magnetic_order": "none"}, "notes_on_the_results": {"notes": ["The conductivity isn't settled, since in displacements as large as thermal motion's at 600 K the cubic forces are 30.8% of the harmonic ones, and we trust force constants of the lattice at rest only up to 30%. Its phonons' widths are on average 3.9% of their frequencies. The fitted force constants give no imaginary phonon.", "The solution itself came to 2.97 W/(m K), as a mean over directions. That and the figures below may be far off, and count as no values. In our tests, crystals that were too anharmonic mostly came out at 0.4 to 0.9 times their measured conductivities, but CuI at 4 times. The force constants were fitted to the forces in 178 randomly displaced supercells, with Born charges found by perturbation theory with r²SCAN.", "By direction, the solution came to 3.20 W/(m K) along a, 2.87 along b and 2.84 along c.", "The heat capacity is 1.71 MJ/(m³ K). In displacements as large as classical thermal motion's, the cubic forces are 31% of the harmonic ones. The strongest bonds set that figure, which says little of a loosely held atom. Over all the modes, most of which carry little heat, the phonons' widths are on average 3.9% of their frequencies, and would be 2.3% without four-phonon scattering. Four-phonon collisions make 30% of the scattering of those that carry the heat.", "Half of the heat is carried by phonons below 37 cm⁻¹, and nine tenths below 97, in a spectrum that reaches 243. Half is carried by free paths of over 30 nm, in modes that hold 1.1% of the heat capacity. Half is carried by phonons that are faster than 2.1 km/s, and half by those that live longer than 15 ps. These medians follow whichever modes still carry the heat, so more scattering can raise them.", "By frequency, in steps of 20 cm⁻¹ from zero, the shares of the heat are 17, 39, 15, 12, 8, 3 and 2%, with 4% above 140. By branch, counted from the lowest at each wavevector, the first 6 carry 23, 23, 18, 4, 2 and 4%, and the other 18 together 25%.", "These are the 8 modes with the largest shares of the heat on this mesh of 1,190 wavevectors, each with its number of equivalent wavevectors, its frequency, speed and lifetime, and their joint share: branch 3 at q = (1/17, 1/7, 0), ×4, 30 cm⁻¹, 3.9 km/s, 42 ps, 2.7%; branch 3 at q = (0, 0, 1/5), ×2, 23 cm⁻¹, 3.9 km/s, 62 ps, 2.5%; branch 3 at q = (0, 1/7, 0), ×2, 25 cm⁻¹, 4.2 km/s, 50 ps, 2.4%; branch 3 at q = (1/17, 0, 0), ×2, 21 cm⁻¹, 4.1 km/s, 59 ps, 2.0%; branch 3 at q = (0, 1/7, 1/5), ×4, 37 cm⁻¹, 4.3 km/s, 25 ps, 2.0%; branch 1 at q = (0, 0, 1/5), ×2, 14 cm⁻¹, 2.3 km/s, 110 ps, 1.6%; branch 2 at q = (1/17, 1/7, 0), ×4, 18 cm⁻¹, 2.1 km/s, 75 ps, 1.5%; branch 1 at q = (1/17, 1/7, 1/5), ×8, 16 cm⁻¹, 1.7 km/s, 66 ps, 1.4%. The modes nearest Γ also stand for the longer waves that the mesh misses, so their shares, and those of the lowest frequencies, depend on the mesh. The four-phonon rates are sampled at random, so the lifetime and share of a mode that is scattered mostly that way can be far off.", "It would be 47% higher without four-phonon scattering, 1% higher with one isotope of each element, and 2% lower by relaxation times, which treat every collision as resisting the flow. Tunnelling between modes gives 6% of it, or 0.18 W/(m K), which is left out of the shares of the heat above. Our own correction for the longest sound waves, which phono3py's mesh samples poorly, gives 11% of the conductivity. In grains of 100 nm, whose walls scatter every phonon, it is 2.06 W/(m K), or 69% as much. Of the heat in those grains, tunnelling aside, half is carried below 51 cm⁻¹ and nine tenths below 112, and the lowest three branches carry 51%. With the bulk crystal's tunnelling, the conductivity within such a grain is 2.35 W/(m K) along a, 1.95 along b and 1.89 along c. Tunnelling isn't calculated again for the mean values without four-phonon scattering, with one isotope of each element and in grains, but is held at 0.18 W/(m K).", "By the fitted force constants, the lowest optical mode at Γ is 38 cm⁻¹, moving the atoms mostly along a, with 47% of its kinetic energy on Cd, 37% on Se (21% on Se2) and 16% on Zn; and the lowest mode of the waves that double the cell, at q = (0, 1/2, 1/2), is 31 cm⁻¹, moving the atoms mostly along a, with 47% of its kinetic energy on Cd, 40% on Se (25% on Se2 and 12% on Se3) and 13% on Zn (10% on Zn2). Under 40 cm⁻¹ the fit can be off by tens of cm⁻¹, and can hide a weak instability.", "A separate calculation of its harmonic spectrum, by frozen waves, found no imaginary mode at its own wavevectors.", "The remaining notes are on the crystal's structure and ground state.", "Another structure of this formula, one from the Materials Project in space group P-43m, lies 6 meV per atom below the crystal."]}, "run_times": {"this_property": ["Drawing of randomly displaced supercells: 2 s on 4 vCPUs (AMD EPYC).", "r²SCAN+rVV10 single point, 132 runs: from 9 s (32 atoms, 2×2×2 k-mesh) to 55 s (40 atoms, 12 k-points) on 16 vCPUs, summing to 35 min.", "r²SCAN+rVV10 single point, 50 runs: from 18 s (24 atoms, 2×2×2 k-mesh) to 32 s (24 atoms, 12 k-points) on 4 vCPUs (AMD EPYC), summing to 20 min.", "r²SCAN DFPT permittivity and Born charges with their ground state (8 atoms, 120 k-points, 528-point k-mesh for the density and further k-points of its own for the field's response): 59 s on 16 vCPUs (AMD EPYC).", "phono3py and FourPhonon, phonon Boltzmann transport with three-phonon scattering and randomly sampled four-phonon processes, after a fit of force constants to given forces (8 atoms, 1,190 three-phonon q-points): 3.8 min on 16 vCPUs (AMD EPYC).", "Together these used 12 vCPU-hours."]}}